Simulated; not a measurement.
{"formula": "Ag3Sn2Si3P6", "space_group": "I-43m", "property": "point defect", "of": {"defect": "P vacancy"}, "method": {"name": "HSE06 supercell at one k-point, with the atoms held where r²SCAN left them after a search in PBEsol, and corrected for its size", "program": "VASP 6.6.1, with our DFT code for the band gap and the permittivities, our DFT code for the step to the valence-band top, our DFT code for the search for higher spins, and pydefect 0.10.1 for the correction", "known_error": "This sort of defect wasn't checked systematically, but donors' levels deeper than 0.1 eV were 0.3 eV from measured ones on average, and anion vacancies' 0.5 eV. Any check of this hybrid's levels against measurement, here or in the notes, used r²SCAN's step from the supercell's highest filled level to the valence-band top. None was repeated with the hybrid's own step, which is used here. That step is calculated in our DFT code, and is taken to be the same in VASP."}, "notes": ["Charges from +3 to −3 were calculated, in a supercell of 56 atoms whose images lie 10.4 Å apart. There, at one mean-value k-point, away from Γ, VASP relaxed 22 defect structures with PBEsol, and then, with r²SCAN, the best at each charge that the defect held. A relaxation stops, often at its first step in the second functional, once it is predicted to gain under 4 meV more in the first or 8 meV in the second, and that gain is counted. One that runs out of steps may have up to 50 meV left. The size correction (after Kumagai and Oba) uses a static permittivity of 19.6, from our DFT code's perturbation theory with r²SCAN. That functional gives this crystal a direct gap of only 0.40 eV, so the permittivity is a rough one, from a coarse k-mesh that avoids the points of high symmetry.", "A shallow level's depth isn't the hybrid's own, since the model takes its mass and permittivity from the study in r²SCAN."], "caution": "Some of these results are doubtful; see the notes after them.", "values": {"host_band_gap_eV": 0.51, "stable_charges": [0, -1, -2, -3], "transition_levels": [{"charges": "0/-1", "above_valence_band_eV": 0.02, "below_conduction_band_eV": 0.49, "kind": "shallow acceptor"}, {"charges": "-1/-2", "above_valence_band_eV": null, "below_conduction_band_eV": null}, {"charges": "-2/-3", "above_valence_band_eV": null, "below_conduction_band_eV": null}]}, "structure": {"cell": {"a": 10.407}, "sites": [["Ag", "12e", 0.1966, 0, 0], ["Sn", "8c", 0.2053, 0.2053, 0.2053], ["Si", "12d", 0.25, 0.5, 0], ["P", "24g", 0.1257, 0.1257, 0.6266]], "relaxed_in": "r²SCAN", "starting_structure": "a measured one from the Crystallography Open Database"}, "ground_state": {"method": "r²SCAN", "program": "our DFT code", "energy_above_hull_meV_per_atom": 0, "magnetic_order": "none"}, "notes_on_the_results": {"notes": ["VASP then ran HSE06 on four of the defect's structures and on the perfect cell, with the atoms held. Those are the states that were stable in r²SCAN or might become so, and the hybrid hasn't tested any other charge. The valence-band top is the perfect cell's highest level, moved by HSE06's own step from its k-point to the true top, and the gap of 0.5 eV is HSE06's by our DFT code. These values leave out spin–orbit coupling, which hardly changes the ground state's gap. The step from the perfect cell's highest filled level to the valence-band top is 0.09 eV, by two HSE06 runs in our DFT code on r²SCAN's structures: the perfect supercell at its one k-point, and the crystal's own cell on a k-mesh. Having only one k-point shifts that level, usually downwards through the exact exchange, and counting the step from it cancels that error.", "A carrier is widely spread in the hybrid. In so small a cell its exchange with itself and the size correction then make its level too deep, so that isn't settled. In our tests such acceptors came out 0.15 to 0.35 eV deeper than measured.", "As the Fermi level rises through the gap, the defect's charge goes from 0 to −1, then −2, then −3. (0/−1) is shallow: no deeper state of its hole was found, and a hydrogen-like model with a calculated band mass of 0.67 free-electron masses binds it by roughly 0.024 eV. (−1/−2) isn't settled, and came out 0.14 eV above the valence-band top and 0.37 eV below the conduction-band bottom. (−2/−3) isn't settled, and came out 0.22 eV above the valence-band top and 0.29 eV below the conduction-band bottom. No positive state was found to be stable in the gap.", "Counting from the valence-band top, the study from r²SCAN's energies, in the same gap, has (0/−1) shallow, about 0.024 eV from the valence-band top by a hydrogen-like model; (−1/−2) at 0.09 eV; (−2/−3) at 0.18 eV.", "At a charge of −1, one Sn atom nearby moves 2.2 Å, into the empty site, and then has 2 Si at 2.66 Å, 1 Ag at 2.75 Å and 2 P at 2.89 Å. At a charge of −2, with one unpaired electron and 38% of the atoms' spin on one Sn, one Sn atom nearby moves 2.0 Å, into the empty site, and then has 2 Si at 2.64 Å, 1 Ag at 2.79 Å and 2 P at 2.92 Å. At a charge of −3, one Sn atom nearby moves 1.7 Å towards the site, and then has 2 Si at 2.66 Å, 2 P at 2.89 Å and 1 Ag at 2.92 Å.", "Where a closed shell's last filled and first empty orbitals lay close in energy and were at least partly localised, our DFT code relaxed it in r²SCAN both without spin and as a triplet. For the charge of −1, where they lay 0.33 eV apart, the triplet puts a hole into the valence band, and so isn't counted as a state of the defect; its total energy is 0.16 eV higher than the closed shell's. Our DFT code then ran HSE06 on both spins, each held at its own structure in r²SCAN. In HSE06 the triplet at −1 puts a carrier into a band. At the closed shell's structure instead, the triplet puts a carrier into a band. No state with opposed spins and no net moment was sought.", "At a charge of −1 and −2 a carrier has a wide orbital, which in so small a cell gains up to 0.12 eV too much by exchange with itself, so it may be bound that much less.", "That near the conduction-band bottom, and at so high a charge, (−2/−3) may not lie in the gap at all, given the error of the correction for the cell's size.", "At a charge of −1 and −2 it has in effect become Sn on P's site beside a vacancy of Sn. No barrier to that change was calculated, so a plain vacancy may persist, with other levels. Only the nearest neighbours are listed, so longer bonds may be left out.", "The remaining notes are on the crystal's structure and ground state.", "In r²SCAN, a gap as narrow as this crystal's is often half the real one, or less."]}, "run_times": {"this_property": ["Our DFT code, r²SCAN single point (28 atoms, 3×3×3 k-mesh): 10 s on 4 vCPUs (Intel Xeon 6975P-C).", "Our DFT code, HSE06 single point with band energies (28 atoms, 3×3×3 k-mesh, bands at 2 k-points): 2.4 min on 16 vCPUs (AMD EPYC).", "Our DFT code, r²SCAN single point with band energies (28 atoms, 32 k-points, bands at 4 k-points): 20 s on 4 vCPUs (AMD EPYC 9R45).", "Our DFT code, r²SCAN DFPT permittivity and Born charges with their ground state (28 atoms, 3×3×3 k-mesh): 5.4 min on 16 vCPUs (AMD EPYC).", "Our DFT code, r²SCAN DFPT Γ-point phonons with their ground state (28 atoms, 3×3×3 k-mesh): 3.0 min on one H100 GPU.", "pydefect, finite-size charge corrections, 30 runs: 2 to 4 s each on 4 vCPUs, summing to 68 s.", "Our DFT code, r²SCAN relaxation of a supercell's atoms, to compare its spins, 2 runs (55 atoms, 1 k-point): 48 s (3 steps) and 3.0 min (spin-polarised, 5 steps) on 4 vCPUs (Intel Xeon).", "Our DFT code, HSE06 single point of a supercell, to compare its spins, 3 runs (55 atoms, 1 k-point): from 45 s to 91 s (spin-polarised) on 4 vCPUs (Intel Xeon), summing to 3.8 min.", "Our DFT code, HSE06 single point of the perfect supercell for the step to the valence-band top (56 atoms, 1 k-point): 21 s on 16 vCPUs (Intel Xeon).", "Our DFT code, HSE06 single point with band edges for the step to the valence-band top (28 atoms, 64 k-points): 83 s on 16 vCPUs (Intel Xeon).", "Its runs, timed or not, include those on the perfect crystal, and the semilocal search for the defect's structures."]}}